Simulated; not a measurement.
{"formula": "Ba3Sb2O7", "space_group": "I4/mmm", "property": "optical response and colour of a metal", "method": {"name": "r²SCAN", "program": "dft", "known_error": "In our tests on 21 metals, its reflectance near 633 nm missed the measured one by 4 percentage points in the median, but by 19 to 28 in copper, TiN and AuAl₂, and in an earlier test by 38 in VN."}, "notes": ["The spectrum is that of independent particles, without local fields or spin–orbit coupling. The free electrons' damping isn't calculated, but taken as 0.1 eV. The transitions between bands are smeared by 0.1 eV, and their lifetimes, which would smooth peaks and dips, are left out.", "A reflectance is a flat surface's at normal incidence, and the colour is that of its mirror reflection in daylight. They and ε are means over polarisations. The film is free-standing and has that mean ε, and the sunlight is AM1.5G. The sphere is far smaller than the wavelength, and a value for a range is a mean over photon energy. The dip is the lowest clear local minimum from 390 to 750 nm, and its place is only rough.", "The lowest plasmon is taken as the first energy at which ε₁ rises through zero with an ε₂ under 2, or under 5 if that zero is sharp. The strongest peak of energy loss can lie far higher."], "caution": "Some of these results are doubtful; see the notes after them.", "values": {"unscreened_plasma_energy_of_free_electrons_eV": 2.94, "least_unscreened_plasma_energy_over_polarisations_eV": 0.15, "polarisation_of_plasmon_and_onset": "across c", "lowest_plasmon_eV": 1.71, "interband_onset_eV": 3.8, "width_of_clear_window_above_plasmon_eV": 2.1, "reflectance_percent": {"450 nm": 9, "550 nm": 5, "633 nm": 1, "650 nm": 0}, "permittivity_at_633_nm": {"ε1": 1.3, "ε2": 0.11}, "dip_in_reflectance": {"wavelength_nm": 650, "reflectance_percent": 0}, "interband_ε2": {"0.5 eV": 0.0, "0.75 eV": 0.06, "1 eV": 2.6, "1.25 eV": 12, "1.5 eV": 0.36, "2 eV": 0.0, "3 eV": 0.19, "5 eV": 2.2}, "colour_CIELAB": {"L*": 25, "a*": -6, "b*": -20, "C*": 21}, "sunlight_absorbed_by_an_opaque_piece_percent": 58, "daylight_through_a_10_nm_film_percent": 98, "width_of_hyperbolic_range_eV": 0.82, "absorption_of_a_small_sphere_in_water_um2_per_um3": {"400 to 700 nm": 1.1, "700 to 1350 nm": 33}, "mean_interband_ε2_from_800_to_2500_nm": 3.2}, "structure": {"cell": {"a": 4.244, "c": 21.911}, "sites": [["Ba", "2a", 0, 0, 0], ["Ba", "4e", 0, 0, 0.1857], ["Sb", "4e", 0, 0, 0.4008], ["O", "2b", 0, 0, 0.5], ["O", "4e", 0, 0, 0.3054], ["O", "8g", 0, 0.5, 0.0986]], "relaxed_in": "r²SCAN", "starting_structure": "a calculated one from the Alexandria database"}, "ground_state": {"method": "r²SCAN", "program": "dft", "energy_above_hull_meV_per_atom": 119, "magnetic_order": "none"}, "notes_on_the_results": {"notes": ["The free electrons' plasma energy is 2.94 eV (3.6 across c and 0.1 along c). The plasmon is given for light polarised across c, where the crystal conducts best. With the transitions between bands, the lowest plasmon lies at 1.71 eV, where that polarisation's ε₁ rises through zero and ε₂, with the free electrons' part, is 0.26. By axis, the lowest plasmons are: 1.71 eV across c and 1.78 eV along c.", "Up to 8 eV, the mean ε₂ of the transitions between bands has a local peak of 12 at 1.2 eV. For light polarised across c, the ε₂ of the transitions between bands first reaches 1 at 3.80 eV. It stays under 1 from the plasmon up to 3.80 eV, which is a clear window of 2.10 eV.", "Between 0.5 and 5 eV, a small sphere of it in water absorbs with its most prominent peak at 1.59 eV, where its cross-section for each volume is 201 μm² per μm³ and ε is −3.6 + 0.05i for the polarisation that absorbs most. The sphere's plasmon needs ε₁ near −3.5 and a small ε₂.", "From 0.3 eV, the lowest energy that is looked at, to 1.12 eV the crystal is hyperbolic: ε₁ is negative for one polarisation and positive for another, and in both larger in size than ε₂. The loss matters least at 0.90 eV, where ε is −11 + 1.8i across c and 19 + 2.8i along c. Its upper end is set by the positive ε₁, and just beyond it ε is 23 + 25i along c.", "Along the direction that has next to no free electrons, ε₁ is negative near 1.5 eV, just above a strong transition between bands. Local fields would move that resonance up, and its lifetime, which the smearing here gives no far tail, would weaken it. So a contrast, a colour or a hyperbolic range that rests on it is unreliable.", "The remaining notes are on the crystal's structure and ground state.", "By the formula's charges, its Sb has a partly filled s shell, so in the real crystal those ions may split into two valences and open a gap. In our tests BaBiO₃, SrBiO₃ and BiO₂ were metals with one Bi site, but had gaps in lower forms with two."]}, "run_times": {"this_property": ["r²SCAN single point with independent-particle optics (12 atoms, 288 k-points, 127 bands, k·p interpolation between the k-points): 68 s on 4 vCPUs (AMD EPYC)."]}}